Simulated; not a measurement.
{"formula": "Ti(PO4)F", "space_group": "C2/c", "property": "elastic stiffness", "method": {"name": "r²SCAN, from the stresses under strains of about 1% with the atoms relaxed, at 0 K", "program": "dft", "known_error": "In our tests of r²SCAN on semiconductors and insulators without moments, the bulk modulus was typically 6% from the measured one (167 crystals), and the shear modulus 4%, mostly too high (57)."}, "notes": ["The constants are the independent ones, in Voigt's notation, with x along a and y in the plane of a and b.", "The first three moduli are a polycrystal's, as Hill's means of Reuss's and Voigt's bounds, and they give the sound speeds and the Debye temperature. The hydrostatic bulk modulus is a single crystal's, in the limit of zero pressure. The minimum conductivity is Cahill's estimate of what vibrations alone would carry in the same solid fully disordered, at high temperature, and isn't the crystal's.", "An elastically stable crystal can still have unstable vibrations.", "The remaining notes are on the crystal's structure and ground state.", "In a wide-gap oxide of Ti, V, Nb, Ta, Mo or W, the gap in r²SCAN is typically 0 to 15% below the measured edge of absorption, by our tests."], "caution": "Some of these results are doubtful; see the notes after them.", "values": {"bulk_modulus_GPa": 73.1, "shear_modulus_GPa": 55.4, "young_modulus_GPa": 133, "poisson_ratio": 0.2, "elastically_stable": true, "elastic_constants_GPa": {"C11": 283, "C12": 55.5, "C13": 91.0, "C22": 66.8, "C23": 12.0, "C33": 179, "C44": 30.8, "C55": 110, "C66": 68.8, "C15": -70.5, "C25": 0.1, "C35": 8.8, "C46": -6.3}, "density_g_per_cm3": 3.21, "hydrostatic_bulk_modulus_GPa": 52.2, "bulk_modulus_bounds_GPa": [52.2, 94.0], "shear_modulus_bounds_GPa": [44.2, 66.7], "universal_anisotropy_index": 3.3, "bulk_over_shear_modulus": 1.32, "young_moduli_along_x_y_z_GPa": [149, 53.0, 137], "linear_compressibilities_along_x_y_z_per_TPa": [-1.58, 15.3, 5.43], "longitudinal_sound_speed_km_per_s": 6.77, "transverse_sound_speed_km_per_s": 4.16, "mean_sound_speed_km_per_s": 4.59, "debye_temperature_K": 597, "minimum_lattice_thermal_conductivity_W_per_m_K": 1.6}, "structure": {"cell": {"a": 7.334, "b": 7.123, "c": 7.317, "beta": 118.73}, "sites": [["Ti", "4c", 0.25, 0.25, 0], ["P", "4e", 0, 0.1286, 0.25], ["O", "8f", 0.1034, 0.2538, 0.1567], ["O", "8f", 0.1644, -0.0027, 0.9199], ["F", "4e", 0, 0.6685, 0.25]], "relaxed_in": "r²SCAN", "starting_structure": "a calculated one from the Materials Project"}, "ground_state": {"method": "r²SCAN", "program": "dft", "energy_above_hull_meV_per_atom": 0, "magnetic_order": "none"}, "notes_on_the_results": {"notes": ["The crystal is so anisotropic that its polycrystal's moduli are only a rough guide."]}, "run_times": {"this_property": ["r²SCAN relaxation in a fixed cell for the elastic constants, 9 runs (14 atoms, 128 k-points): from 10 s (5 steps) to 24 s (7 steps) on 16 vCPUs (AMD EPYC), summing to 2.3 min."]}}